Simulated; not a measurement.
{"film": "amorphous Ga–Zn oxide (Ga:Zn = 1:5)", "defect": "one F in place of an O", "series": "F atoms in place of O in amorphous Ga–Zn oxide (Ga:Zn = 1:5), from site to site", "method": "Plane-wave PAW DFT in our DFT code, at the one k-point (¼, ¼, ¼) and at the film's own fixed lattice. r²SCAN found the structures, with the middle of a smooth cutoff at 330 eV in the searches and then at 540 eV. HSE06, DD-PBE0 and HISS are single points at those structures, at 510 eV. DD-PBE0 has 1/ε∞ = 0.288 of exact exchange, by the film's calculated ε∞, and HISS is a double range-separated hybrid. An even number of electrons was relaxed without spin, and then tested for a lower magnetic state in r²SCAN, but not in the hybrids. \"HSE06, relaxed\" is no single point, but has each structure converged again in HSE06. At each charge DFT relaxed starting structures about the site. Where a first round of those gave a form of the wanted sort, with an even number of electrons, a learned potential proposed more. The lowest form of that sort was taken, which needn't be the lowest in the cell. Where hops were searched, it then settled, step by step, into any lower minimum that it reaches with its charge kept, either over less than 0.2 eV or, if that minimum is no hop away, by a way no higher than its lowest hop. The film wasn't annealed about it. At +1 it's the ion F⁻ at the chosen O's site, or within 2.5 Å of it. At −1, r²SCAN searched for a form that traps two further electrons on metals, of which one lies within 4.2 Å of that site or of the ion. Where there is none, or the level (+1/−1) lies over the conduction edge, it's a shallow donor as far as this search shows, and any such trap is at most metastable. Its starts had the ion at or beside its site, so that form and level are for an ion that has had no time to diffuse away. Parting into a neutral vacancy and a distant ion is often lower, and is estimated apart, where both were calculated. That adds the vacancy's formation energy to that of the added ion that is its cell's lowest in r²SCAN, with no interaction or barrier. Charge 0 wasn't searched, since all three traps of one electron that we tested gave it to the band in a larger cell. A formation energy has the Fermi level at the same method's conduction edge, counts F from ½F₂ and O from ½O₂ at rest, and has Kumagai and Oba's correction for a charge's images. A level (q/q′) is the Fermi level at which those charges' lowest forms tie. Unless they say otherwise, levels are counted from the same method's conduction edge in the perfect cell, with its atoms at rest, so a positive one is in the band. The valence edge is that cell's highest filled level, and a level under it means that the holes would rather be in the band. Two charges' forms may lie at different places, and what is calculated from both then includes the energy of that move. The edges are from a 2×2×2 mesh through Γ. Electrons that spread over more than a quarter of the atoms are the band's, and give no value. Atoms' charges and spins, lengths and harmonic wavenumbers are r²SCAN's, the last with all but the defect's own atoms held. A free energy adds the ideal gases, those atoms' modes and an O₂'s spin states, less the chosen O's three modes for each O of the film that those atoms include or replace, and no other change in the film's vibrations or edges. To see whether the glass itself had relaxed, each of r²SCAN's forms was undone and relaxed, which can miss a gain. A form one hop away wasn't, and may include one. It's the end of a hop that was recorded, and others may end lower. In, Ga and Zn count as bonded to O, F or N within 2.65, 2.35 and 2.5 Å, and to Cl within 0.35 more. Two anions are bonded within 2.1 Å, or 2.3 with Cl. A metal's count of O leaves out an added O₂. Its bond to O is broken or made if it passes that length by 0.15 Å on both sides. Coordinates are in Å from the middle of the defect's anions, or from the O that has most of a lone hole, as are a form's distances to the chosen site and to other forms. The film's change leaves out any atom that is added or taken out, with its bonds.", "film's_making": "The film is modelled by 7 cubic, periodic and stoichiometric cells of 150 atoms, with no surface and no hydrogen of their own. A learned potential cooled each from a melt, at 30 K/ps from 1,900 to 700 K, at no pressure. Most compositions were cooled more slowly, but those like this one then tend to crystallise. 1 more of this film's cells was dropped for beginning to crystallise. r²SCAN relaxed the cells to zero pressure, though a cube keeps a shear stress of about 1 GPa, and aged them: it put a vacancy (neutral, and +2) or a proton at each O, or a hydride beside each metal atom, relaxed, undid that and relaxed again, and kept any form that was over 0.04 eV lower with no O–O or metal–metal bond. A wider search can still find lower ones. A sputtered or ALD film isn't made so, and its structure may differ.", "known_errors": "At 30 sites of ten such defects in three compositions, r²SCAN's search was repeated with up to twice the starts and other random shakes. Of their 55 forms, 51 kept their energy within 0.05 eV. The other four differed by 0.3 to 0.5 eV (20 to 35% of r²SCAN's mean gap), two each way, so a search can miss a lower form. The two that fell were among the five traps beside F or Cl, so the level (+1/−1) may well be too high, there by 0.15 eV. In cells four times as large, relaxed again in r²SCAN at the lower cutoff and with no new search, 55 formation energies moved by 0.13 eV, and 39 levels by 0.12 (root mean squares; both about 9% of that gap). Those of charged added O, of two holes and of two trapped electrons moved by up to 0.5. At the same structures, 16 r²SCAN levels differed in VASP by 0.04 eV, and 47 formation energies by 0.08 (root mean squares; 3 and 6% of that gap). From each method's conduction edge, 27 two-electron levels of added O, and of N, F or Cl in an O's place, lay on average 0.60 eV higher in r²SCAN than in the RPA with G₀W₀'s edge, and 0.42 higher in HSE06 (20 and 14% of G₀W₀'s gap). DD-PBE0's and HISS's differed from the RPA's by 2 and 4% of it (root mean squares).", "lab_check": "No energy or level of this defect in an amorphous film was compared with a measurement, so those and their trends with composition are unchecked. In crystals, the enthalpies of making ZnF₂ and GaF₃ from their metals' oxides and F₂, with O₂ given off, were compared with measured ones, at 298 K and with r²SCAN's harmonic modes. HSE06's were 2.5% off (0.05 eV for each F; a root mean square), within our bar of 0.2 eV, r²SCAN's and DD-PBE0's 3%, and HISS's 6%. In crystalline In₂O₃ and ZnO, r²SCAN's search found no form that traps further electrons. That agrees with measured films of In₂O₃ and (Mg,Zn)O, in which F is a shallow donor, though most of their F gives no carrier. HSE06's gap of amorphous InGaZnO₄ is 21% under measured ones, and DD-PBE0's and HISS's are 8 to 9% over.", "cell": {"atoms": "Ga12 Zn60 O78", "side_Å": 12.46, "film's_density_g/cm³": 5.27}, "site": "cell 4, site 130 (GaZn3), an O that was chosen at random, apart from its cell's others", "that_O_in_the_perfect_film": {"its_metals_(and_how_many_O_each_has)": "Ga at 1.84 Å (4 O), Zn at 1.96 Å (4 O), Zn at 2.06 Å (4 O), Zn at 2.15 Å (4 O)", "Bader_charge_e": -1.3, "electron's_potential_energy_over_the_mean_at_O_eV": -0.46, "atoms_within_3.5_Å_of_it_xyz": "O 0.00 0.00 0.00; Ga -0.89 -1.33 0.89; Zn 0.20 -0.27 -1.93; Zn -0.31 1.96 0.54; Zn 2.04 -0.60 0.27; O 0.46 -1.97 1.94; O 2.50 0.39 -1.36; O -0.35 -1.97 -2.39; O -2.20 2.22 -0.02; O 1.25 2.88 -0.25; O -0.45 1.90 2.50; O 0.44 1.34 -2.86; O -2.28 -1.08 2.09; Ga 1.79 2.08 -1.79; O -1.87 -2.72 0.13; O 2.11 -2.63 -0.37; O 2.72 -0.25 2.05"}, "cell's_gap_eV": {"r²SCAN": 1.33, "HSE06": 2.53, "DD-PBE0": 3.6, "HISS": 3.41, "HSE06, relaxed": 2.57}, "calculated_static_permittivity_in_the_correction": 11.1, "charges": [{"charge": "+1", "starting_structures": "22", "it_is": "a fluoride ion", "its_anions": [{"atom": "F", "its_metals_(and_how_many_O_each_has)": "Ga at 1.86 Å (3 O), Zn at 2.14 Å (3 O), Zn at 2.39 Å (3 O)", "Bader_charge_e": -0.79}], "from_the_chosen_site_Å": 0.6, "film's_change": {"furthest_move": "O by 0.53 Å", "move_over_0.5_Å": "2 O", "bonds_made": "1 Zn–O"}, "atoms_within_3.5_Å_xyz": "F 0.00 0.00 0.00; Ga -0.43 -1.48 1.04; Zn 1.09 -0.46 -1.78; Zn 0.16 2.24 0.82; O 1.19 -1.78 1.77; O -1.68 2.26 0.26; O 0.29 -2.06 -2.14; O 1.03 1.24 -2.61; O 2.89 0.20 -1.01; O -1.72 -1.17 2.30; Zn 2.89 -0.94 0.63; O -1.40 -2.86 0.35; O 0.11 1.88 2.73; O 1.81 2.84 0.03; Ga 2.30 2.02 -1.51", "its_own_atoms'_wavenumbers_cm⁻¹": [447, 256, 162], "formation_energy_eV": {"r²SCAN": -0.63, "HSE06": -0.3, "DD-PBE0": 0.15, "HISS": 0.11, "HSE06, relaxed": -0.24}, "of_which_the_images'_correction_in_r²SCAN_eV": 0.14, "to_add_for_a_free_energy_eV": {"against": "1 bar of F₂ and 0.2 bar of O₂", "100 °C": -0.07}}, {"charge": "−1", "starting_structures": "40, of which 20 shared their charge with a band, or had no bond to hold it", "it_is": "a fluoride ion, with two electrons trapped near it", "its_anions": [{"atom": "F", "its_metals_(and_how_many_O_each_has)": "Zn at 2.00 Å (2 O), Zn at 2.06 Å (4 O)", "Bader_charge_e": -0.8}], "trapped_electrons": {"of_the_highest_filled_level": "Ga with 3 O has 17% (and gains 0.77 e), Zn with 2 O has 14% (and gains 0.29 e), Zn with 3 O has 6% (and gains 0.14 e)", "closest_of_those_metals": "Ga–Zn at 2.48 Å, against 3.20 in the perfect film"}, "from_the_chosen_site_Å": 3.31, "film's_change": {"furthest_move": "Zn by 0.92 Å", "move_over_0.5_Å": "4 Zn", "bonds_broken": "1 Zn–O", "bonds_made": "1 Ga–O and 1 Zn–O"}, "atoms_within_3.5_Å_xyz": "F 0.00 0.00 0.00; Zn 1.90 -0.13 0.60; Zn -2.02 0.26 0.33; O -1.69 2.17 -0.26; O 2.01 -2.00 -0.13; Zn 1.31 -1.87 -1.93; O -2.71 -0.93 -1.07; Ga -0.30 3.14 0.58; O 0.33 2.41 2.13; O -2.37 -0.31 2.20; O -0.20 -1.25 -3.00; O 3.03 1.05 -0.52; Zn -1.94 -0.17 -2.64; Zn -0.66 2.66 -2.07; Ga 1.63 -0.97 2.92; O -0.31 -3.40 -0.77", "its_own_atoms'_wavenumbers_cm⁻¹": [378, 161, 135], "trapped_electrons'_Kohn–Sham_level_from_the_conduction_edge_eV": {"r²SCAN": -0.88, "HSE06": -1.71, "DD-PBE0": -2.69, "HISS": -2.31, "HSE06, relaxed": -1.69}, "formation_energy_eV": {"r²SCAN": 0.13, "HSE06": -0.09, "DD-PBE0": -0.49, "HISS": -0.19, "HSE06, relaxed": -0.1}, "of_which_the_images'_correction_in_r²SCAN_eV": 0.14, "to_add_for_a_free_energy_eV": {"against": "1 bar of F₂ and 0.2 bar of O₂"}}], "between_the_charges'_forms_in_r²SCAN_Å": {"+1 and −1": 2.7}, "levels_from_the_conduction_edge_eV": {"(+1/−1)": {"r²SCAN": 0.38, "HSE06": 0.11, "DD-PBE0": -0.32, "HISS": -0.15, "HSE06, relaxed": 0.07}}, "stablest_of_these_charges_at_the_conduction_edge,_before_any_hop": {"r²SCAN": "+1", "HSE06": "+1", "DD-PBE0": "−1", "HISS": "−1", "HSE06, relaxed": "+1"}, "those_methods_agree_on_it": false, "formation_energy_of_this_site's_bare_vacancy,_before_any_settling_elsewhere,_by_charge_eV": {"+2": {"r²SCAN": 4.73, "HSE06": 5.21, "DD-PBE0": 6.19, "HISS": 6.36, "HSE06, relaxed": 5.28}, "0": {"r²SCAN": 3.65, "HSE06": 3.51, "DD-PBE0": 3.6, "HISS": 3.95, "HSE06, relaxed": 3.53}}, "energy_of_filling_it_from_½F₂,_with_electrons_at_the_conduction_edge_eV": {"from charge 0 to +1": {"r²SCAN": -4.28, "HSE06": -3.81, "DD-PBE0": -3.45, "HISS": -3.84, "HSE06, relaxed": -3.77}, "from charge +2 to +1": {"r²SCAN": -5.36, "HSE06": -5.51, "DD-PBE0": -6.05, "HISS": -6.25, "HSE06, relaxed": -5.53}}, "if_it_parts_into_that_vacancy_and_a_distant_ion": {"added_ions_compared_in_this_cell": 2, "formation_energy_of_the_lowest_at_−1_eV": {"r²SCAN": -3.8, "HSE06": -3.87, "DD-PBE0": -4.35, "HISS": -4.4, "HSE06, relaxed": -3.87}, "its_sum_with_the_neutral_vacancy's_eV": {"r²SCAN": -0.15, "HSE06": -0.36, "DD-PBE0": -0.76, "HISS": -0.45, "HSE06, relaxed": -0.34}, "that_sum_over_the_searched_form_at_−1_eV": {"r²SCAN": -0.28, "HSE06": -0.27, "DD-PBE0": -0.27, "HISS": -0.26, "HSE06, relaxed": -0.24}, "level_(+1/−1)_with_that_sum,_from_the_conduction_edge_eV": {"r²SCAN": 0.24, "HSE06": -0.03, "DD-PBE0": -0.45, "HISS": -0.28, "HSE06, relaxed": -0.05}}, "notes": ["At charge −1 the ion lies 3.3 Å from its site, so that form may be better seen as an added ion near a neutral vacancy.", "In r²SCAN, HSE06 and relaxed HSE06 it's a shallow donor here, unless the ion can leave its site behind, and this form at −1 is at most metastable."], "note_on_the_runs": "A run of rough relaxations has up to four, with the time of all and the steps of the longest.", "run_times": ["rough r²SCAN relaxations of a search, in our DFT code, 27 runs (150 atoms): 73 to 1,689 s each on 4 vCPUs (AMD EPYC, Intel Xeon).", "relaxations with a learned potential, and not DFT (150 atoms): 4 s on one shared H100.", "r²SCAN relaxation and single point, in our DFT code, 3 runs (150 atoms): 508 to 700 s each on 8 vCPUs (Intel Xeon).", "single points in HSE06, DD-PBE0, HISS, with the search for lower states, in our DFT code, 2 runs (150 atoms): 50 to 60 s each on one H100.", "HSE06 relaxation and single point, in our DFT code, 2 runs (150 atoms): 21 to 27 s each on one H100.", "r²SCAN force constants by finite differences, in our DFT code, 3 runs (150 atoms): 267 to 486 s each on 8 vCPUs (Intel Xeon).", "the molecule F₂ in each method, with its modes, in our DFT code (2 atoms): 238 s on 8 vCPUs (AMD EPYC 9755).", "the molecule O₂ in each method, in our DFT code (2 atoms): 270 s on 8 vCPUs (AMD EPYC).", "rough r²SCAN relaxations of a search, in our DFT code (150 atoms): 7 s on one H200.", "r²SCAN relaxation and single point, in our DFT code (150 atoms): 11 s on one H200.", "single points in HSE06, DD-PBE0, HISS, with the search for lower states, in our DFT code (150 atoms): 37 s on one H200.", "HSE06 relaxation and single point, in our DFT code (150 atoms): 18 s on one H200.", "single points in r²SCAN, HSE06, DD-PBE0, HISS, with the search for lower states, in our DFT code (150 atoms): 104 s on one H200.", "single points in HSE06, with the search for lower states, in our DFT code (150 atoms): 29 s on one H200."]}